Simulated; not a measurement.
{"series": "on α-cristobalite SiO₂(101) with 4.9 single silanols per nm²: first CoL₂ binds at O–H and loses L as HL; and in this step H₂O replaces the grafted group's L with OH, releasing HL", "what_changes": "the ligand L", "about": "These values are gathered from the members' own records, and the series may have further members that aren't given here. A pair of members is compared in the methods that have both. The methods disagree on it if two put it in opposite orders, each by more than any stated margin, and it's otherwise too close to tell if one is within that margin. Signs are counted likewise. A percentage is null where the mean size is within the margin. Agreement between methods doesn't show that they're right.", "quantities": [{"quantity": "the barrier from the lowest earlier minimum on the surface to the saddle, in eV", "methods_and_checks": ["Plane-wave PAW DFT on slabs in the DFT code, with no zero-point terms. A learned potential proposed the structures, r²SCAN+rVV10 converged them, and any other method is a single point on those. This sort of step missed our check against measurements. Against 4 measured apparent activation energies, of silanes with silica's OH and of water with Al–CH₃, with zero-point terms added, r²SCAN+rVV10 was off by 0.27 eV on average (31% of their mean size), and too low in 2. On the same structures the error was 0.26 eV (30%) in HSE06-D3(BJ), 0.28 eV (33%) in rev-vdW-DF2, 0.48 eV (56%) in RPBE. Of 5 differences over 0.3 eV between those cases, r²SCAN+rVV10 had the right sign in 3, and was off by 0.45 eV (55%) on average. One reference was measured in supercritical CO₂, and one is our slope through two measured rates. No barrier of a metal precursor, or on a nitride, was checked. As a rough test of energies, one molecule's ligand exchanges in r²SCAN+rVV10 released this share of a whole cycle's measured heat, which includes the film's condensation: 72% for Al₂O₃. RPBE has no dispersion term, so can put a state that dispersion binds, as it does a large adsorbed molecule, far too high. The methods' agreement is therefore also counted without it."], "members": [{"member": "Cp", "note": "Its own record lists a doubt. Its path was built on a form of the surface that lies above the prepared one, by 0.20 eV in r²SCAN+rVV10.", "r²SCAN+rVV10": 1.16, "HSE06-D3(BJ)": 0.86, "rev-vdW-DF2": 1.69, "RPBE": 1.34, "ωB97M-V": 1.11}, {"member": "EtCp", "note": "Its own record lists a doubt.", "r²SCAN+rVV10": 1.0, "HSE06-D3(BJ)": 0.68, "rev-vdW-DF2": 1.56, "RPBE": 1.19, "ωB97M-V": 0.89}, {"member": "MeCp", "note": "Its own record lists a doubt.", "r²SCAN+rVV10": 1.15, "HSE06-D3(BJ)": 0.82, "rev-vdW-DF2": 1.59, "RPBE": 1.37, "ωB97M-V": 1.08}, {"member": "acac", "note": "Its value was withheld."}, {"member": "iPr-amd", "note": "Its own record lists a doubt. Its path was built on a form of the surface that lies above the prepared one, by 0.41 eV in r²SCAN+rVV10.", "r²SCAN+rVV10": 0.26, "HSE06-D3(BJ)": 0.31, "rev-vdW-DF2": 0.32, "RPBE": 0.17, "ωB97M-V": 0.3}], "agreement": {"margin": 0.03, "all methods but RPBE": {"on_each_member's_sign": {"agree": 4, "disagree": 0}, "on_each_pair's_order": {"agree": 4, "disagree": 0, "too_close_to_tell": 2}}, "all methods": {"on_each_member's_sign": {"agree": 4, "disagree": 0}, "on_each_pair's_order": {"agree": 4, "disagree": 0, "too_close_to_tell": 2}}, "HSE06-D3(BJ) against r²SCAN+rVV10": {"on_each_member's_sign": {"agree": 4, "disagree": 0}, "on_each_pair's_order": {"agree": 5, "disagree": 0, "too_close_to_tell": 1}, "mean_difference": -0.225, "mean_absolute_difference_as_percent_of_the_mean_size": 28.0, "mean_absolute_difference_in_changes_between_members_as_percent_of_their_mean_size": 40.7}, "rev-vdW-DF2 against r²SCAN+rVV10": {"on_each_member's_sign": {"agree": 4, "disagree": 0}, "on_each_pair's_order": {"agree": 4, "disagree": 0, "too_close_to_tell": 2}, "mean_difference": 0.398, "mean_absolute_difference_as_percent_of_the_mean_size": 44.5, "mean_absolute_difference_in_changes_between_members_as_percent_of_their_mean_size": 55.8}, "ωB97M-V against r²SCAN+rVV10": {"on_each_member's_sign": {"agree": 4, "disagree": 0}, "on_each_pair's_order": {"agree": 5, "disagree": 0, "too_close_to_tell": 1}, "mean_difference": -0.0475, "mean_absolute_difference_as_percent_of_the_mean_size": 7.6, "mean_absolute_difference_in_changes_between_members_as_percent_of_their_mean_size": 16.5}, "RPBE against r²SCAN+rVV10": {"on_each_member's_sign": {"agree": 4, "disagree": 0}, "on_each_pair's_order": {"agree": 5, "disagree": 0, "too_close_to_tell": 1}, "mean_difference": 0.125, "mean_absolute_difference_as_percent_of_the_mean_size": 19.0, "mean_absolute_difference_in_changes_between_members_as_percent_of_their_mean_size": 33.0}}}, {"quantity": "the largest rise on the whole way from the reactants to the products, any desorption included, in eV", "methods_and_checks": ["Plane-wave PAW DFT on slabs in the DFT code, with no zero-point terms. A learned potential proposed the structures, r²SCAN+rVV10 converged them, and any other method is a single point on those. This sort of step missed our check against measurements. Against 4 measured apparent activation energies, of silanes with silica's OH and of water with Al–CH₃, with zero-point terms added, r²SCAN+rVV10 was off by 0.27 eV on average (31% of their mean size), and too low in 2. On the same structures the error was 0.26 eV (30%) in HSE06-D3(BJ), 0.28 eV (33%) in rev-vdW-DF2, 0.48 eV (56%) in RPBE. Of 5 differences over 0.3 eV between those cases, r²SCAN+rVV10 had the right sign in 3, and was off by 0.45 eV (55%) on average. One reference was measured in supercritical CO₂, and one is our slope through two measured rates. No barrier of a metal precursor, or on a nitride, was checked. As a rough test of energies, one molecule's ligand exchanges in r²SCAN+rVV10 released this share of a whole cycle's measured heat, which includes the film's condensation: 72% for Al₂O₃. RPBE has no dispersion term, so can put a state that dispersion binds, as it does a large adsorbed molecule, far too high. The methods' agreement is therefore also counted without it."], "members": [{"member": "Cp", "note": "Its own record lists a doubt. Its path was built on a form of the surface that lies above the prepared one, by 0.20 eV in r²SCAN+rVV10.", "r²SCAN+rVV10": 1.82, "HSE06-D3(BJ)": 1.39, "rev-vdW-DF2": 2.12, "RPBE": 1.34, "ωB97M-V": 1.49}, {"member": "EtCp", "note": "Its own record lists a doubt.", "r²SCAN+rVV10": 1.58, "HSE06-D3(BJ)": 1.14, "rev-vdW-DF2": 2.02, "RPBE": 1.19, "ωB97M-V": 1.25}, {"member": "MeCp", "note": "Its own record lists a doubt.", "r²SCAN+rVV10": 1.59, "HSE06-D3(BJ)": 1.12, "rev-vdW-DF2": 2.0, "RPBE": 1.37, "ωB97M-V": 1.21}, {"member": "acac", "r²SCAN+rVV10": 2.31, "HSE06-D3(BJ)": 2.35, "rev-vdW-DF2": 1.99}, {"member": "iPr-amd", "note": "Its own record lists a doubt. Its path was built on a form of the surface that lies above the prepared one, by 0.41 eV in r²SCAN+rVV10.", "r²SCAN+rVV10": 1.89, "HSE06-D3(BJ)": 1.85, "rev-vdW-DF2": 1.56, "RPBE": 0.37, "ωB97M-V": 1.96}], "agreement": {"margin": 0.03, "all methods but RPBE": {"on_each_member's_sign": {"agree": 5, "disagree": 0}, "on_each_pair's_order": {"agree": 3, "disagree": 4, "too_close_to_tell": 3}}, "all methods": {"on_each_member's_sign": {"agree": 5, "disagree": 0}, "on_each_pair's_order": {"agree": 2, "disagree": 5, "too_close_to_tell": 3}}, "HSE06-D3(BJ) against r²SCAN+rVV10": {"on_each_member's_sign": {"agree": 5, "disagree": 0}, "on_each_pair's_order": {"agree": 9, "disagree": 0, "too_close_to_tell": 1}, "mean_difference": -0.268, "mean_absolute_difference_as_percent_of_the_mean_size": 15.5, "mean_absolute_difference_in_changes_between_members_as_percent_of_their_mean_size": 80.7}, "rev-vdW-DF2 against r²SCAN+rVV10": {"on_each_member's_sign": {"agree": 5, "disagree": 0}, "on_each_pair's_order": {"agree": 3, "disagree": 4, "too_close_to_tell": 3}, "mean_difference": 0.1, "mean_absolute_difference_as_percent_of_the_mean_size": 19.6, "mean_absolute_difference_in_changes_between_members_as_percent_of_their_mean_size": 129.0}, "ωB97M-V against r²SCAN+rVV10": {"on_each_member's_sign": {"agree": 4, "disagree": 0}, "on_each_pair's_order": {"agree": 5, "disagree": 0, "too_close_to_tell": 1}, "mean_difference": -0.243, "mean_absolute_difference_as_percent_of_the_mean_size": 16.1, "mean_absolute_difference_in_changes_between_members_as_percent_of_their_mean_size": 116.4}, "RPBE against r²SCAN+rVV10": {"on_each_member's_sign": {"agree": 4, "disagree": 0}, "on_each_pair's_order": {"agree": 1, "disagree": 3, "too_close_to_tell": 2}, "mean_difference": -0.653, "mean_absolute_difference_as_percent_of_the_mean_size": 37.9, "mean_absolute_difference_in_changes_between_members_as_percent_of_their_mean_size": 344.0}}}, {"quantity": "the saddle's energy from the gas, in eV", "methods_and_checks": ["Plane-wave PAW DFT on slabs in the DFT code, with no zero-point terms. A learned potential proposed the structures, r²SCAN+rVV10 converged them, and any other method is a single point on those. This sort of step missed our check against measurements. Against 4 measured apparent activation energies, of silanes with silica's OH and of water with Al–CH₃, with zero-point terms added, r²SCAN+rVV10 was off by 0.27 eV on average (31% of their mean size), and too low in 2. On the same structures the error was 0.26 eV (30%) in HSE06-D3(BJ), 0.28 eV (33%) in rev-vdW-DF2, 0.48 eV (56%) in RPBE. Of 5 differences over 0.3 eV between those cases, r²SCAN+rVV10 had the right sign in 3, and was off by 0.45 eV (55%) on average. One reference was measured in supercritical CO₂, and one is our slope through two measured rates. No barrier of a metal precursor, or on a nitride, was checked. As a rough test of energies, one molecule's ligand exchanges in r²SCAN+rVV10 released this share of a whole cycle's measured heat, which includes the film's condensation: 72% for Al₂O₃. RPBE has no dispersion term, so can put a state that dispersion binds, as it does a large adsorbed molecule, far too high. The methods' agreement is therefore also counted without it."], "members": [{"member": "Cp", "note": "Its own record lists a doubt. Its path was built on a form of the surface that lies above the prepared one, by 0.20 eV in r²SCAN+rVV10.", "r²SCAN+rVV10": 0.28, "HSE06-D3(BJ)": 0.36, "rev-vdW-DF2": 0.39, "RPBE": 0.73, "ωB97M-V": 0.54}, {"member": "EtCp", "note": "Its own record lists a doubt.", "r²SCAN+rVV10": 0.18, "HSE06-D3(BJ)": 0.27, "rev-vdW-DF2": 0.32, "RPBE": 0.52, "ωB97M-V": 0.42}, {"member": "MeCp", "note": "Its own record lists a doubt.", "r²SCAN+rVV10": 0.3, "HSE06-D3(BJ)": 0.38, "rev-vdW-DF2": 0.31, "RPBE": 0.69, "ωB97M-V": 0.58}, {"member": "acac", "note": "Its value was withheld."}, {"member": "iPr-amd", "note": "Its own record lists a doubt. Its path was built on a form of the surface that lies above the prepared one, by 0.41 eV in r²SCAN+rVV10.", "r²SCAN+rVV10": -0.58, "HSE06-D3(BJ)": -0.48, "rev-vdW-DF2": -0.43, "RPBE": -0.11, "ωB97M-V": -0.45}], "agreement": {"margin": 0.03, "all methods but RPBE": {"on_each_member's_sign": {"agree": 4, "disagree": 0}, "on_each_pair's_order": {"agree": 4, "disagree": 1, "too_close_to_tell": 1}}, "all methods": {"on_each_member's_sign": {"agree": 4, "disagree": 0}, "on_each_pair's_order": {"agree": 4, "disagree": 1, "too_close_to_tell": 1}}, "HSE06-D3(BJ) against r²SCAN+rVV10": {"on_each_member's_sign": {"agree": 4, "disagree": 0}, "on_each_pair's_order": {"agree": 5, "disagree": 0, "too_close_to_tell": 1}, "mean_difference": 0.0875, "mean_absolute_difference_as_percent_of_the_mean_size": 26.1, "mean_absolute_difference_in_changes_between_members_as_percent_of_their_mean_size": 2.6}, "rev-vdW-DF2 against r²SCAN+rVV10": {"on_each_member's_sign": {"agree": 4, "disagree": 0}, "on_each_pair's_order": {"agree": 4, "disagree": 0, "too_close_to_tell": 2}, "mean_difference": 0.102, "mean_absolute_difference_as_percent_of_the_mean_size": 30.6, "mean_absolute_difference_in_changes_between_members_as_percent_of_their_mean_size": 16.4}, "ωB97M-V against r²SCAN+rVV10": {"on_each_member's_sign": {"agree": 4, "disagree": 0}, "on_each_pair's_order": {"agree": 5, "disagree": 0, "too_close_to_tell": 1}, "mean_difference": 0.227, "mean_absolute_difference_as_percent_of_the_mean_size": 67.9, "mean_absolute_difference_in_changes_between_members_as_percent_of_their_mean_size": 17.2}, "RPBE against r²SCAN+rVV10": {"on_each_member's_sign": {"agree": 4, "disagree": 0}, "on_each_pair's_order": {"agree": 5, "disagree": 0, "too_close_to_tell": 1}, "mean_difference": 0.412, "mean_absolute_difference_as_percent_of_the_mean_size": 123.1, "mean_absolute_difference_in_changes_between_members_as_percent_of_their_mean_size": 16.4}}}, {"quantity": "the adsorption energy, in eV", "methods_and_checks": ["Plane-wave PAW DFT on slabs in the DFT code, with no zero-point terms. A learned potential proposed the structures, r²SCAN+rVV10 converged them, and any other method is a single point on those. This sort of step missed our check against measurements. Against 4 measured apparent activation energies, of silanes with silica's OH and of water with Al–CH₃, with zero-point terms added, r²SCAN+rVV10 was off by 0.27 eV on average (31% of their mean size), and too low in 2. On the same structures the error was 0.26 eV (30%) in HSE06-D3(BJ), 0.28 eV (33%) in rev-vdW-DF2, 0.48 eV (56%) in RPBE. Of 5 differences over 0.3 eV between those cases, r²SCAN+rVV10 had the right sign in 3, and was off by 0.45 eV (55%) on average. One reference was measured in supercritical CO₂, and one is our slope through two measured rates. No barrier of a metal precursor, or on a nitride, was checked. As a rough test of energies, one molecule's ligand exchanges in r²SCAN+rVV10 released this share of a whole cycle's measured heat, which includes the film's condensation: 72% for Al₂O₃. RPBE has no dispersion term, so can put a state that dispersion binds, as it does a large adsorbed molecule, far too high. The methods' agreement is therefore also counted without it."], "members": [{"member": "Cp", "note": "Its own record lists a doubt. Its path was built on a form of the surface that lies above the prepared one, by 0.20 eV in r²SCAN+rVV10.", "r²SCAN+rVV10": -0.89, "HSE06-D3(BJ)": -0.5, "rev-vdW-DF2": -1.3, "RPBE": -0.6, "ωB97M-V": -0.57}, {"member": "EtCp", "note": "Its own record lists a doubt.", "r²SCAN+rVV10": -0.82, "HSE06-D3(BJ)": -0.41, "rev-vdW-DF2": -1.24, "RPBE": -0.67, "ωB97M-V": -0.47}, {"member": "MeCp", "note": "Its own record lists a doubt.", "r²SCAN+rVV10": -0.85, "HSE06-D3(BJ)": -0.44, "rev-vdW-DF2": -1.28, "RPBE": -0.68, "ωB97M-V": -0.5}, {"member": "acac", "r²SCAN+rVV10": -0.86, "HSE06-D3(BJ)": -0.83, "rev-vdW-DF2": -0.79, "RPBE": -0.47}, {"member": "iPr-amd", "note": "Its own record lists a doubt. Its path was built on a form of the surface that lies above the prepared one, by 0.41 eV in r²SCAN+rVV10.", "r²SCAN+rVV10": -0.84, "HSE06-D3(BJ)": -0.79, "rev-vdW-DF2": -0.75, "RPBE": -0.28, "ωB97M-V": -0.75}], "agreement": {"margin": 0.03, "all methods but RPBE": {"on_each_member's_sign": {"agree": 5, "disagree": 0}, "on_each_pair's_order": {"agree": 1, "disagree": 6, "too_close_to_tell": 3}}, "all methods": {"on_each_member's_sign": {"agree": 5, "disagree": 0}, "on_each_pair's_order": {"agree": 0, "disagree": 8, "too_close_to_tell": 2}}, "HSE06-D3(BJ) against r²SCAN+rVV10": {"on_each_member's_sign": {"agree": 5, "disagree": 0}, "on_each_pair's_order": {"agree": 3, "disagree": 1, "too_close_to_tell": 6}, "mean_difference": 0.258, "mean_absolute_difference_as_percent_of_the_mean_size": 30.3, "mean_absolute_difference_in_changes_between_members_as_percent_of_their_mean_size": 700.0}, "rev-vdW-DF2 against r²SCAN+rVV10": {"on_each_member's_sign": {"agree": 5, "disagree": 0}, "on_each_pair's_order": {"agree": 2, "disagree": 1, "too_close_to_tell": 7}, "mean_difference": -0.22, "mean_absolute_difference_as_percent_of_the_mean_size": 33.3, "mean_absolute_difference_in_changes_between_members_as_percent_of_their_mean_size": 956.2}, "ωB97M-V against r²SCAN+rVV10": {"on_each_member's_sign": {"agree": 4, "disagree": 0}, "on_each_pair's_order": {"agree": 2, "disagree": 1, "too_close_to_tell": 3}, "mean_difference": 0.277, "mean_absolute_difference_as_percent_of_the_mean_size": 32.6, "mean_absolute_difference_in_changes_between_members_as_percent_of_their_mean_size": 368.2}, "RPBE against r²SCAN+rVV10": {"on_each_member's_sign": {"agree": 5, "disagree": 0}, "on_each_pair's_order": {"agree": 1, "disagree": 3, "too_close_to_tell": 6}, "mean_difference": 0.312, "mean_absolute_difference_as_percent_of_the_mean_size": 36.6, "mean_absolute_difference_in_changes_between_members_as_percent_of_their_mean_size": 650.0}}}, {"quantity": "the reaction energy, in eV", "methods_and_checks": ["Plane-wave PAW DFT on slabs in the DFT code, with no zero-point terms. A learned potential proposed the structures, r²SCAN+rVV10 converged them, and any other method is a single point on those. This sort of step missed our check against measurements. Against 4 measured apparent activation energies, of silanes with silica's OH and of water with Al–CH₃, with zero-point terms added, r²SCAN+rVV10 was off by 0.27 eV on average (31% of their mean size), and too low in 2. On the same structures the error was 0.26 eV (30%) in HSE06-D3(BJ), 0.28 eV (33%) in rev-vdW-DF2, 0.48 eV (56%) in RPBE. Of 5 differences over 0.3 eV between those cases, r²SCAN+rVV10 had the right sign in 3, and was off by 0.45 eV (55%) on average. One reference was measured in supercritical CO₂, and one is our slope through two measured rates. No barrier of a metal precursor, or on a nitride, was checked. As a rough test of energies, one molecule's ligand exchanges in r²SCAN+rVV10 released this share of a whole cycle's measured heat, which includes the film's condensation: 72% for Al₂O₃. RPBE has no dispersion term, so can put a state that dispersion binds, as it does a large adsorbed molecule, far too high. The methods' agreement is therefore also counted without it."], "members": [{"member": "Cp", "note": "Its own record lists a doubt. Its path was built on a form of the surface that lies above the prepared one, by 0.20 eV in r²SCAN+rVV10.", "r²SCAN+rVV10": 0.59, "HSE06-D3(BJ)": 0.54, "rev-vdW-DF2": 0.61, "RPBE": 0.45, "ωB97M-V": 0.58}, {"member": "EtCp", "note": "Its own record lists a doubt.", "r²SCAN+rVV10": 0.76, "HSE06-D3(BJ)": 0.73, "rev-vdW-DF2": 0.77, "RPBE": 0.25, "ωB97M-V": 0.77}, {"member": "MeCp", "note": "Its own record lists a doubt. In RPBE another of its products lies lower.", "r²SCAN+rVV10": 0.68, "HSE06-D3(BJ)": 0.64, "rev-vdW-DF2": 0.7, "RPBE": 0.31, "ωB97M-V": 0.68}, {"member": "acac", "r²SCAN+rVV10": 1.16, "HSE06-D3(BJ)": 1.21, "rev-vdW-DF2": 1.01, "RPBE": 0.86}, {"member": "iPr-amd", "note": "Its own record lists a doubt. Its path was built on a form of the surface that lies above the prepared one, by 0.41 eV in r²SCAN+rVV10.", "r²SCAN+rVV10": 0.54, "HSE06-D3(BJ)": 0.63, "rev-vdW-DF2": 0.45, "RPBE": -0.32, "ωB97M-V": 0.63}], "agreement": {"margin": 0.03, "all methods but RPBE": {"on_each_member's_sign": {"agree": 5, "disagree": 0}, "on_each_pair's_order": {"agree": 8, "disagree": 1, "too_close_to_tell": 1}}, "all methods": {"on_each_member's_sign": {"agree": 4, "disagree": 1}, "on_each_pair's_order": {"agree": 5, "disagree": 4, "too_close_to_tell": 1}}, "HSE06-D3(BJ) against r²SCAN+rVV10": {"on_each_member's_sign": {"agree": 5, "disagree": 0}, "on_each_pair's_order": {"agree": 8, "disagree": 1, "too_close_to_tell": 1}, "mean_difference": 0.004, "mean_absolute_difference_as_percent_of_the_mean_size": 7.0, "mean_absolute_difference_in_changes_between_members_as_percent_of_their_mean_size": 26.2}, "rev-vdW-DF2 against r²SCAN+rVV10": {"on_each_member's_sign": {"agree": 5, "disagree": 0}, "on_each_pair's_order": {"agree": 10, "disagree": 0}, "mean_difference": -0.038, "mean_absolute_difference_as_percent_of_the_mean_size": 7.8, "mean_absolute_difference_in_changes_between_members_as_percent_of_their_mean_size": 31.9}, "ωB97M-V against r²SCAN+rVV10": {"on_each_member's_sign": {"agree": 4, "disagree": 0}, "on_each_pair's_order": {"agree": 5, "disagree": 1}, "mean_difference": 0.0225, "mean_absolute_difference_as_percent_of_the_mean_size": 4.3, "mean_absolute_difference_in_changes_between_members_as_percent_of_their_mean_size": 41.3}, "RPBE against r²SCAN+rVV10": {"on_each_member's_sign": {"agree": 4, "disagree": 1}, "on_each_pair's_order": {"agree": 7, "disagree": 3}, "mean_difference": -0.436, "mean_absolute_difference_as_percent_of_the_mean_size": 58.4, "mean_absolute_difference_in_changes_between_members_as_percent_of_their_mean_size": 117.0}}}]}